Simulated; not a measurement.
{"step": "Si2H6* → SiH3SiH2* + H*", "covered_by": "Cl*, 6 in the cell, or 5.6 a nm²", "face": "Rh(211)", "about": "Part of a network of reactions for the thermal atomic layer deposition of Rh on itself. The slab was cut from the crystal at rev-vdW-DF2's lattice (a = 3.811 Å), and is 8.4 Å thick, with its lowest 50% of atoms held. It has (111) terraces three atoms wide, between (100) steps. In rev-vdW-DF2's tests of this slab with Cl, CO and an adatom, a finer k-mesh than the energies' moved an energy of adsorption by up to 0.02 eV (1.3%), a wider cell (where the site was the same) by 0.006 eV (0.4%), and more held layers by 0.03 eV (1.7%), where the percentages are of those energies' mean size. The clean slab has no moment in rev-vdW-DF2, but r²SCAN+rVV10 has a magnetic state that is 2 meV an atom lower, which isn't used.", "method": "Plane-wave PAW DFT in our DFT code. rev-vdW-DF2 made the structures and vibrations, from starts that learned potentials proposed, and r²SCAN+rVV10, optB88-vdW and RPBE are single points on those structures. optB88-vdW is close kin to rev-vdW-DF2, so their agreement shows little. RPBE has no dispersion, so it binds large fragments too weakly, to the slab and to each other. A star marks what is adsorbed. Energies are electronic, with no zero-point energy unless they say so. PET-MAD ran with D3 dispersion. The slab is Rh72, with its lowest 36 atoms held, in a cell of 1.07 nm² by 27.5 Å, with a dipole correction. Its k-mesh is 2×2 shifted for structures and 3×3 for energies, which are extrapolated from a Gaussian smearing of 0.2 eV. Each energy had a search for lower electronic states. rev-vdW-DF2's also tested for a magnet, and the other methods have spin only where it found one. In a bond or a structure the slab's atoms are marked (s) and the layer's (l), and z is from the slab's highest atom under the layer alone. Atoms count as bonded within 1.22 times the sum of their covalent radii plus 0.1 Å, and hollows of different stacking aren't told apart. Wavenumbers are with the slab held still, so by the reduced mass the stretch of a bond to one of its atoms is too low, by up to about half where that atom is much the lighter. The layer is held still too, so the stretch of a heavy atom's bond to one of its light atoms can be several times too low. The layer's copies are spectators, and whatever the equation names is added to them. Every structure has that same count, which stay whole on the slab but are arranged anew, and its energy is taken against the layer alone, as its own search arranged it, which needn't be the lowest way. What is added can squeeze the spectators into the rest of a small cell, which can cost more than on a wide face at this coverage. Only a metal atom that is added, bare or in a complex, may bond to spectators, and not if one of its ligands is their like. Any other bond to one counts as another species, and so as another step. Whether such a layer would form, or last at a process's temperature, isn't tested here. Each reactant and product is at its lowest found, in a cell of its own with the whole layer. But Si2H6* was sought by landing the free molecule, so a lower form may lie behind a barrier. A path may pass through such a form, and the values still count from the given one.", "the_layer_alone_in_rev-vdW-DF2": {"copies_by_their_bonds": {"Cl to 3 Rh": 3, "Cl to 2 Rh": 3}}, "search": "The learned potential PET-MAD began 18 scans and 40 guesses with the bonds half made, tried tops in 64 further arrangements of the spectators, and refined the lowest. DFT tried 3 of its lowest paths, and a lower one may exist. Moves between sites, of the spectators too, are taken to be faster than the step.", "known_errors": ["Against 15 barriers of small molecules on Ru, Rh, Ir and NiAl, derived from measurements (three are those of functionals that match molecular beams, one of them RPBE), the mean absolute error was 0.41 eV (46% of the mean size) in rev-vdW-DF2, 0.50 (55%) in r²SCAN+rVV10, 0.35 (39%) in optB88-vdW and 0.16 (18%) in RPBE. On average rev-vdW-DF2 put the 7 from the gas 0.56 eV (77%) too low, the 5 splittings on the surface 0.29 eV (31%) too low and the 3 recombinations 0.28 eV (22%) too high. In rev-vdW-DF2, 29 differences between them of over 0.2 eV (0.87 on average) were 58% off, and 86% had the right sign. So rev-vdW-DF2 missed our pass mark (0.2 eV and 25%, with differences under 50% off and 85% right in sign). RPBE met it. Trends between faces are barely tested. No measured case had a halogen, a precursor or a large ligand, or was on Mo or a silicide.", "That check is of clean faces. Among spectators only two values were checked, water's binding among O on Ru and CO's barrier to burning among O on Rh (with 0.44 of a layer, against the measured 0.5), and the mean absolute error was 0.18 eV (20% of the mean size) in rev-vdW-DF2, 0.33 (37%) in r²SCAN+rVV10, 0.18 (21%) in optB88-vdW and 0.27 (30%) in RPBE. These are too few for a pass.", "A lower arrangement may exist. A fragment that is no step's reactant has seldom had such a start.", "Of 161 random states and tops on covered faces, a search twice as long from another seed found one lower by over 0.1 eV for 29 (18%), by 1.12 eV at most, and only a higher one for 25. It found one for 1 of the 2 that had none.", "In 14 random cases with no spin in the narrower cells, VASP's r²SCAN+rVV10 gave the saddles' heights over their two ends within 0.008 eV of this program's on average (1.0% of their mean size), and 0.04 eV at worst."], "outcome": "The top is a saddle that was converged on DFT's forces, with a negative curvature along its mode. DFT relaxations from its two sides gave the structures before and after it. Those could stop at 0.05 eV/Å, so either may be a shelf and no true minimum. The saddle's mode hardly changes the reacting Si–H distance, so it's mainly another motion, such as a turn, a slide or an approach to the slab.", "top_above_the_reactants_eV": {"covered": {"rev-vdW-DF2": 0.09, "r²SCAN+rVV10": 0.06, "optB88-vdW": 0.08, "RPBE": 0.26, "range": "0.20 eV, 163% of their mean size (0.03 eV without RPBE)"}}, "top_above_the_free_molecule_eV": {"covered": {"rev-vdW-DF2": -0.23, "r²SCAN+rVV10": -0.29, "optB88-vdW": -0.35, "RPBE": 0.48, "range": "0.83 eV, 246% of their mean size (0.12 eV without RPBE)", "signs": "differ, but only by RPBE's"}}, "top_above_the_products_eV": {"covered": {"rev-vdW-DF2": 2.12, "r²SCAN+rVV10": 2.6, "optB88-vdW": 1.72, "RPBE": 1.24, "range": "1.36 eV, 71% of their mean size (0.88 eV without RPBE)"}}, "reaction_energy_eV": {"covered": {"rev-vdW-DF2": -2.03, "r²SCAN+rVV10": -2.53, "optB88-vdW": -1.64, "RPBE": -0.99, "range": "1.54 eV, 86% of their mean size (0.89 eV without RPBE)", "signs": "agree"}}, "rates": {"about": "By transition-state theory, at kT/h over the highest in free energy of the top and the two sides, with no tunnelling, diffusion or count of equivalent paths. Where two fragments meet, a constant is per site, and is to be multiplied by both coverages. The adsorbate's atoms vibrate harmonically on a rigid slab, with imaginary modes and those under 50 cm⁻¹ raised to that, which understates the entropy of what is loosely bound. They leave out the layer's own vibrations and the entropy of its arrangements.", "°C": [200, 300, 400], "forward": {"rev-vdW-DF2_zero_point_change_to_the_top_eV": 0.0, "rev-vdW-DF2_prefactor_over_the_top_at_300_°C_per_s": "5.3e+11", "log10_rate_constant_per_s": {"rev-vdW-DF2": [10.8, 10.9, 11.1], "r²SCAN+rVV10": [11.1, 11.2, 11.3], "optB88-vdW": [10.9, 11.0, 11.1], "RPBE": [9.0, 9.5, 9.8], "range": [2.1, 1.7, 1.5], "range_without_RPBE": [0.3, 0.3, 0.2]}}, "backward": {"rev-vdW-DF2_zero_point_change_to_the_top_eV": 0.13, "rev-vdW-DF2_prefactor_over_the_top_at_300_°C_per_s": "4.9e+13", "log10_rate_constant_per_s": {"rev-vdW-DF2": [-10.3, -6.1, -3.2], "r²SCAN+rVV10": [-15.4, -10.3, -6.7], "optB88-vdW": [-6.0, -2.6, -0.1], "RPBE": [-0.9, 1.6, 3.4], "range": [14.5, 11.9, 10.1], "range_without_RPBE": [9.4, 7.7, 6.6]}}, "from_the_gas": {"about": "Of an ideal gas that is trapped at every collision, and then either leaves or takes this step, on 15 sites a nm². It assumes a free way to where the path begins, which may be a ready hole in the layer, so the real chance may be orders of magnitude lower.", "collisions_per_site_and_s_at_10_Pa": [10000.0, 9300.0, 8600.0], "log10_chance_per_collision_if_the_way_in_is_free": {"rev-vdW-DF2": [-1.5, -1.7, -1.8], "r²SCAN+rVV10": [-0.8, -1.1, -1.4], "optB88-vdW": [-0.4, -0.7, -0.9], "RPBE": [-9.0, -7.9, -7.1], "range": [8.6, 7.2, 6.2], "range_without_RPBE": [1.1, 1.0, 0.9]}}}, "in_rev-vdW-DF2": {"apart": {"Si2H6*": "it lies clear of the slab", "H*": "H to 2 Rh", "SiH3SiH2*": "Si to 3 Rh; H to 1 Rh; Si to 1 Rh; H to 2 Rh"}, "along_the_path": {"before": {"eV_against_the_top_on_the_structures_mesh": -0.09, "parting_Si5–H6_Å": 1.49, "bonded": "it lies clear of the slab"}, "top": {"eV_against_the_top_on_the_structures_mesh": 0.0, "parting_Si5–H6_Å": 1.51, "bonded": "no bond to the slab"}, "after": {"eV_against_the_top_on_the_structures_mesh": -1.73, "parting_Si5–H6_Å": 3.03, "bonded": "Si to 3 Rh; H to 3 Rh; H to 1 Rh (×2)"}}, "at_the_top": {"bonds_to_the_slab_Å": "none, and the nearest contact is 2.75 Å", "own_bonds_Å": {"Si1–H2": 1.49, "Si1–H3": 1.49, "Si1–H4": 1.49, "Si1–Si5": 2.35, "Si5–H6": 1.51, "Si5–H7": 1.49, "Si5–H8": 1.49}, "bader_charge_e": 0.03, "bader_charges_e": {"Si1": 1.96, "H2": -0.64, "H3": -0.64, "H4": -0.64, "Si5": 1.91, "H6": -0.64, "H7": -0.64, "H8": -0.64}, "work_function_eV": {"the_layer_alone": 5.68, "with_it": 5.63}, "wavenumbers_cm-1": "41 45 57 79 81 162 260 376 394 418 604 606 799 875 901 908 920 923 2025 2146 2152 2155 2158 2165", "to_the_nearest_spectators_Å": ["Si5–Cl(l) 3.60", "Si5–Cl(l) 3.65", "Si5–Cl(l) 3.71"], "structure_Å": "Si1 0.00 0.00 4.26; H2 -0.99 -0.87 3.54; H3 -0.47 0.21 5.66; H4 1.32 -0.69 4.30; Si5 0.19 2.10 3.22; H6 0.23 1.98 1.71; H7 1.44 2.79 3.66; H8 -0.98 2.95 3.59; Cl(l) 3.09 0.95 1.42; Cl(l) -2.96 1.03 1.72; Cl(l) -1.76 4.52 1.20"}}, "notes": ["In RPBE the reactant lies above the free molecule at this structure, so barriers and rates from that state mean little there."], "doubts": ["Some of these results are doubtful; see the notes after them."], "notes_on_the_results": {"doubts": ["In rev-vdW-DF2 1 of 3 starts of Si2H6* didn't stay as they were. The lowest of those became SiH2SiH* + 3 H*, 1.77 eV below the given state, which may be short-lived.", "On PET-MAD 43 of 56 starts of Si2H6* broke up, so it may split where it reaches the slab, as most of those starts put it in a ready hole in the layer. Its state is only the lowest that stayed whole.", "SiH3SiH2* is 0.14 eV higher in rev-vdW-DF2 in the lowest pose found with no bond past the usual limit.", "In rev-vdW-DF2 2 of 6 starts of SiH3SiH2* didn't stay as they were. The lowest of those became SiH3SiH* + H*, 0.10 eV above the given state, which may be short-lived.", "In rev-vdW-DF2 3 of 4 starts of SiH3SiH2* on the clean face didn't stay as they were. The lowest of those became SiHSiH* + 3 H*, 4.00 eV below the given state, which may be short-lived.", "On a rigid slab the saddle has no imaginary mode, so its lowest one is left out of the rates."]}, "run_times": ["a search for a fragment's layers with the learned potential PET-MAD (90 atoms): 3,252 s on 16 vCPUs (AMD EPYC).", "anneals by molecular dynamics, and relaxations with a learned potential, and not DFT (78 atoms): 102 s on one shared H100.", "relaxations with a learned potential, and not DFT (78 atoms): 1 s on one shared H100.", "rev-vdW-DF2 relaxation of a slab in our DFT code, 4 runs (78 atoms): 85 to 139 s each on 16 vCPUs (AMD EPYC).", "rev-vdW-DF2 single point on a slab in our DFT code, with a search for lower electronic states, 4 runs (78 to 86 atoms): 28 to 775 s each on 16 vCPUs (AMD EPYC, Intel Xeon).", "a search for a fragment's poses with the learned potential PET-MAD (80 atoms): 268 s on 16 vCPUs (AMD EPYC).", "a search for a fragment's poses among spectators with the learned potential PET-MAD (86 atoms): 665 s on 16 vCPUs (AMD EPYC).", "a search for a step's saddles with the learned potential PET-MAD (86 atoms): 1,955 s on 16 vCPUs (AMD EPYC).", "rev-vdW-DF2 search for a saddle and its ends in our DFT code, with the learned potential PET-MAD choosing the steps (86 atoms): 940 s on 16 vCPUs (AMD EPYC).", "r²SCAN+rVV10 single point on a slab in our DFT code, with a search for lower electronic states, 2 runs (78 to 86 atoms): 168 to 245 s each on 16 vCPUs (AMD EPYC).", "optB88-vdW single point on a slab in our DFT code, with a search for lower electronic states, 2 runs (78 to 86 atoms): 84 to 99 s each on 16 vCPUs (AMD EPYC, Intel Xeon).", "RPBE single point on a slab in our DFT code, with a search for lower electronic states, 2 runs (78 to 86 atoms): 50 to 62 s each on 16 vCPUs (AMD EPYC, Intel Xeon).", "rev-vdW-DF2 force constants of an adsorbate by finite differences in our DFT code, 2 runs (86 atoms): 562 to 983 s each on 16 vCPUs (Intel Xeon)."]}